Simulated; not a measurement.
{"formula": "Ba3MnN4", "space_group": "Pbca", "property": "electric field gradients and quadrupole couplings", "method": {"name": "r²SCAN", "program": "dft", "known_error": "In our tests on 74 crystals, none a known magnet or with a U, 83 quadrupole couplings lay typically 10% from the measured ones, but small ones can be far off, and in four salts with nearly degenerate d orbitals Fe's Mössbauer splittings were mostly 1.6 to 3 times too large."}, "notes": ["The gradients are for atoms at rest. Vzz is the tensor's principal value of largest size. A coupling is the size of eQVzz/h, for the isotope's tabulated quadrupole moment Q (Stone, IAEA, INDC(NDS)-0833, 2021). A site's number counts its element's sites in the structure's order.", "The gradients are those of the magnetic state, whose order, uneven filling of the orbitals or slight distortion can give a site a gradient or an asymmetry that the structure's symmetry forbids. Where it makes a site's atoms differ, the largest is given. An NQR line leaves out the hyperfine field of that order, which would split it.", "The remaining notes are on the crystal's structure and ground state.", "r²SCAN can give a metal moments that are too large, or that the real one lacks, and can choose the wrong order."], "caution": "Some of these results are doubtful; see the notes after them.", "values": {"sites": {"Ba1": {"Vzz_1e21_V_per_m2": 13.4, "asymmetry": 0.5, "isotope": "137Ba", "quadrupole_coupling_size_MHz": 76.3, "highest_NQR_line_MHz": 39.7}, "Ba2": {"Vzz_1e21_V_per_m2": -13.0, "asymmetry": 0.46, "isotope": "137Ba", "quadrupole_coupling_size_MHz": 74.4, "highest_NQR_line_MHz": 38.5}, "Ba3": {"Vzz_1e21_V_per_m2": 11.1, "asymmetry": 0.28, "isotope": "137Ba", "quadrupole_coupling_size_MHz": 63.1, "highest_NQR_line_MHz": 32.0}, "Mn": {"Vzz_1e21_V_per_m2": -1.37, "asymmetry": 0.3, "Vzz_axis": "at 66° to its shortest bond (to N)", "isotope": "55Mn", "quadrupole_coupling_size_MHz": 10.9, "highest_NQR_line_MHz": 3.21}, "N1": {"Vzz_1e21_V_per_m2": 1.56, "asymmetry": 0.98, "isotope": "14N", "quadrupole_coupling_size_MHz": 0.77, "highest_NQR_line_MHz": 0.767}, "N2": {"Vzz_1e21_V_per_m2": 0.6, "asymmetry": 0.52, "isotope": "14N", "quadrupole_coupling_size_MHz": 0.297, "highest_NQR_line_MHz": 0.261}, "N3": {"Vzz_1e21_V_per_m2": -0.78, "asymmetry": 0.98, "isotope": "14N", "quadrupole_coupling_size_MHz": 0.388, "highest_NQR_line_MHz": 0.386}, "N4": {"Vzz_1e21_V_per_m2": 0.63, "asymmetry": 0.78, "isotope": "14N", "quadrupole_coupling_size_MHz": 0.309, "highest_NQR_line_MHz": 0.292}}}, "structure": {"cell": {"a": 10.188, "b": 11.74, "c": 10.511}, "sites": [["Ba", "8c", 0.0324, 0.1062, 0.1266], ["Ba", "8c", 0.1202, 0.645, 0.0296], ["Ba", "8c", 0.1971, 0.1186, 0.7287], ["Mn", "8c", 0.2007, 0.1127, 0.4046], ["N", "8c", 0.0811, 0.0184, 0.3521], ["N", "8c", 0.1291, 0.2197, 0.4911], ["N", "8c", 0.193, 0.5393, 0.5033], ["N", "8c", 0.2141, 0.6679, 0.2763]], "relaxed_in": "r²SCAN", "starting_structure": "a guess, made by putting other elements into another crystal's structure, and relaxing or resizing it with learned potentials"}, "ground_state": {"method": "r²SCAN", "program": "dft", "energy_above_hull_meV_per_atom": 0, "magnetic_order": "ferromagnetic"}, "notes_on_the_results": {"notes": ["At Mn, a coarser mesh of k-points changes the gradient by 5%.", "By Löwdin's projections, Mn's d orbitals hold 5.42 electrons, and dxy + dx²−y² − (dxz + dyz)/2 − dz² is −0.03, with z along the axis of Vzz. These counts move charge from anions to cations, so they compare only between sites with like neighbours, and to about 0.03 electron. A positive imbalance makes Vzz more positive, but uneven p orbitals, which aren't counted, often outweigh it.", "At Ba1, Ba2, Ba3, N1, N2, N3 and N4, a coarser mesh of k-points may change the gradient by up to a quarter, or by 0.04 × 10²¹ V/m² where it is small.", "Where the asymmetry is near 1, Vzz's sign and axis say little.", "The remaining notes are on the crystal's structure and ground state.", "The ground state's Fermi level lies about 0.6 eV above a gap of about 0.9 eV, with 8 electrons between them for every 64 atoms.", "Without a U, r²SCAN may turn an insulating nitride with moments into a metal: in our tests HSE06 opened a gap of over 0.3 eV in 12 of 40 such metals."]}, "run_times": {"this_property": ["r²SCAN single point with electric field gradients, 2 runs (64 atoms, spin-polarised): 3.7 min (54 k-points) and 5.2 min (96 k-points) on 16 vCPUs (AMD EPYC).", "r²SCAN single point (64 atoms, 96 k-points, spin-polarised): 7.7 min on 16 vCPUs (AMD EPYC).", "Together these used 4.4 vCPU-hours."]}}